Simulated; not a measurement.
{"reaction": "SeMe(NHtBu) → SeMe + NHtBu", "what": "Loss of NHtBu from (tert-butylamido)(methyl)selenium as a radical, in the gas", "ligands": {"Me": "methyl", "NHtBu": "tert-butylamido"}, "about": "Each species is calculated as one uncharged molecule in vacuum, in its lowest form found, whatever its form in a real solid, liquid or vapour. Molecules are chosen to fill series, and some have never been made.", "series": ["Loss of NHtBu from MMe(NHtBu) as a radical, in the gas", "Loss of X from SeMeX as a radical, in the gas", "Loss of NHtBu from Se(NHtBu)Z as a radical, in the gas"], "method": {"program": "The DFT code, in Gaussian basis sets, with all electrons and scalar relativity (X2C).", "structures": "Shapes, conformers and spins were searched with the learned potential OrbMol-v2. The lowest few of each spin were then relaxed in PBE0-D3(BJ), which also gave the harmonic vibrations. That used x2c-TZVPPall on C and H, and the energies' basis on other atoms.", "energies": "Single points on those structures, each with a search for lower electronic states, in x2c-TZVPPall (quadruple zeta from K on) with added diffuse functions, and with no counterpoise correction. Open shells are unrestricted, and so is a singlet where that lowers it. Each species has the spin that is lowest in ωB97M-V, which is the main method. ωB97M(2) is a double hybrid.", "CCSD(T)": "On restricted Hartree–Fock orbitals, in x2c-TZVPPall, plus MP2's change on going to x2c-QZVPPall with added diffuse functions. Hf to Hg instead have cc-pwCVTZ-PP and cc-pwCVQZ-PP, with core potentials. The valence is correlated, with any shells just under it, and the rest is frozen. It isn't extrapolated to a complete basis.", "thermal_terms": "An ideal gas at 1 bar, of rigid rotors with PBE0-D3(BJ)'s unscaled harmonic vibrations. The entropy of modes under about 100 cm⁻¹ is damped by Grimme's formula. Only one conformer counts, so entropies and free energies of floppy molecules are rough. All the methods share these terms, and the spin–orbit shift.", "charges_and_bond_orders": "Intrinsic charges and spin populations come from the DFT code's own form of intrinsic atomic orbitals, and bond orders are Wiberg–Mayer indices in similar orbitals.", "spin_orbit_coupling": "Only degenerate radicals' first-order lowering is counted, from their PBE0 orbitals, or for a free atom from the DFT code's built-in PBE atom."}, "check_against_measurements": "This reaction counts as unchecked, as the check had too few cases like it. On 36 measured main-group bond enthalpies (nearly all to H, halogens or alkyls, and none of them to Ga or In), ωB97M-V is off by a mean of 10 kJ/mol (3.1%), and passes the marks that were set beforehand.", "check_of_the_search": "Of 139 random reactions that were searched again, with 2.5 times the effort and other random starts, 0 of 263 species and 2 of 32 saddles came out over 4 kJ/mol lower. The largest fall in a barrier was 41 kJ/mol (13%). The reaction enthalpies moved by a mean of 0.1 kJ/mol (0.04%). That leaves out 1 whose repeat hadn't ended.", "products_less_reactants": {"enthalpy_at_298_K_kJ_per_mol": {"ωB97M-V": 222.3, "PBE0-D3(BJ)": 220.0, "r²SCAN-D4": 207.9, "ωB97M(2)": 234.3, "CCSD(T)": 228.4}, "agreement": "The 5 values agree on its sign. They span 26 kJ/mol, or 12% of ωB97M-V's.", "its_parts_kJ_per_mol": {"ωB97M-V electronic energy": 247.5, "spin–orbit shift": -10.4, "PBE0-D3(BJ) zero-point energy": -17.4, "heating to 298 K": 2.5}, "PBE0-D3(BJ)_entropy_at_298_K_J_per_mol_K": 175, "ωB97M-V_Gibbs_energy_at_1_bar_kJ_per_mol": {"298 K": 170, "500 K": 133, "700 K": 97}, "D3(BJ)_dispersion's_part_of_PBE0's_value_kJ_per_mol": 14.2}, "the_broken_bond_in_PBE0-D3(BJ)": {"ligand": "NHtBu", "distances_Å": {"Se–N": 1.851}, "bond_order": 0.96, "relaxed_force_constant_N_per_m": 269, "ligand's_intrinsic_charge_e": -0.2, "ligand's_Bader_charge_e": -0.33, "electronic_energy_to_part_the_unrelaxed_fragments_kJ_per_mol": 251, "their_relaxation_afterwards_kJ_per_mol": {"the rest": 0, "the ligand": -6}}, "ceilings_on_the_rate": {"method": "A rough ceiling, as no path was searched: the equilibrium constant, times the rate at which the two products would rejoin if every collision of hard spheres 5 Å across did so, and at most kT/h. A barrier to rejoining, a change of spin or the need to line up makes the real rate lower, perhaps by powers of ten. It's the forward rate alone, in the high-pressure limit, so a small molecule at a reactor's pressure can be far slower, and a surface far faster. The rates aren't checked against measurements, and an error of 10 kJ/mol changes one 8-fold at 300 °C. The methods share their entropies, whose error can be tenfold too, and isn't in the spread.", "200 °C": {"log10_of_the_rate_per_s": {"ωB97M-V": -5.5, "PBE0-D3(BJ)": -5.2, "r²SCAN-D4": -3.9, "ωB97M(2)": -6.8, "CCSD(T)": -6.2}, "spread_across_methods_in_powers_of_ten": 2.9, "in_ωB97M-V": {"set_by": "the products' parting", "ΔH_kJ_per_mol": 222, "log10_of_the_prefactor_of_exp(−ΔH/RT)_per_s": 19.0}}, "300 °C": {"log10_of_the_rate_per_s": {"ωB97M-V": -1.2, "PBE0-D3(BJ)": -1.0, "r²SCAN-D4": 0.1, "ωB97M(2)": -2.3, "CCSD(T)": -1.8}, "spread_across_methods_in_powers_of_ten": 2.4, "in_ωB97M-V": {"set_by": "the products' parting", "ΔH_kJ_per_mol": 221, "log10_of_the_prefactor_of_exp(−ΔH/RT)_per_s": 18.9}}, "400 °C": {"log10_of_the_rate_per_s": {"ωB97M-V": 1.8, "PBE0-D3(BJ)": 2.0, "r²SCAN-D4": 2.9, "ωB97M(2)": 0.9, "CCSD(T)": 1.3}, "spread_across_methods_in_powers_of_ten": 2.1, "in_ωB97M-V": {"set_by": "the products' parting", "ΔH_kJ_per_mol": 220, "log10_of_the_prefactor_of_exp(−ΔH/RT)_per_s": 18.9}}}, "species": [{"species": "SeMe(NHtBu)", "name": "(tert-butylamido)(methyl)selenium", "formula": "C5H13NSe", "spin": "singlet", "starts_relaxed": {"by the learned potential": 32, "by DFT, until clearly higher": 2}, "in_PBE0-D3(BJ)": {"bonds_to_the_centre": [{"ligand": "Me", "count": 1, "distances_Å": {"Se–C": 1.937}, "bond_order": 1.0, "relaxed_force_constant_N_per_m": 260, "ligand's_intrinsic_charge_e": -0.07}, {"ligand": "NHtBu", "count": 1, "distances_Å": {"Se–N": 1.851}, "bond_order": 0.96, "relaxed_force_constant_N_per_m": 269, "ligand's_intrinsic_charge_e": -0.2}], "angles_degrees": {"C–Se–N": [97]}, "centre's_charge_e": {"intrinsic": 0.27, "Bader": 0.42}, "dipole_moment_D": 0.78, "highest_filled_level_eV": -6.11, "orbital_gap_eV": 5.87, "zero_point_energy_kJ_per_mol": 461.6, "entropy_at_298_K_J_per_mol_K": 411, "strongest_harmonic_infrared_bands_[cm⁻¹,km/mol]": [[1253, 50], [3040, 50], [3118, 54], [3128, 33], [3137, 40]], "atoms_Å": "Se 0.000 0.000 0.000; C 0.115 1.766 0.788; H 0.618 2.438 0.097; H 0.701 1.664 1.702; H -0.880 2.134 1.027; C -3.156 0.685 -0.630; C -2.296 0.042 -1.707; C -2.725 0.542 -3.081; C -2.429 -1.478 -1.646; N -0.907 0.498 -1.535; H -2.829 0.368 0.362; H -4.200 0.393 -0.753; H -3.088 1.773 -0.689; H -2.104 0.105 -3.867; H -3.761 0.264 -3.283; H -2.636 1.628 -3.138; H -1.820 -1.950 -2.421; H -3.465 -1.789 -1.794; H -2.099 -1.851 -0.674; H -0.346 0.209 -2.326"}}, {"species": "SeMe", "name": "methylselenium", "formula": "CH3Se", "spin": "doublet", "⟨S²⟩_in_ωB97M-V": 0.753, "starts_relaxed": {"by the learned potential": 16, "by DFT, until clearly higher": 3}, "in_PBE0-D3(BJ)": {"bonds_to_the_centre": [{"ligand": "Me", "count": 1, "distances_Å": {"Se–C": 1.932}, "bond_order": 1.06, "relaxed_force_constant_N_per_m": 264, "ligand's_intrinsic_charge_e": -0.04}], "centre's_charge_e": {"intrinsic": 0.04, "Bader": 0.06}, "centre's_intrinsic_spin_population": 0.99, "dipole_moment_D": 1.49, "highest_filled_level_eV": -6.3, "orbital_gap_eV": 2.54, "zero_point_energy_kJ_per_mol": 92.3, "entropy_at_298_K_J_per_mol_K": 254, "strongest_harmonic_infrared_bands_[cm⁻¹,km/mol]": [[520, 29], [1366, 6], [1459, 12], [3056, 5], [3144, 7]], "atoms_Å": "Se 0.000 0.000 0.000; C -0.362 -0.458 -1.841; H -1.317 -0.046 -2.160; H 0.434 0.002 -2.432; H -0.327 -1.535 -1.984"}}, {"species": "NHtBu", "name": "tert-butylaminyl radical", "formula": "C4H10N", "smiles": "CC(C)(C)[NH]", "spin": "doublet", "⟨S²⟩_in_ωB97M-V": 0.754}], "run_times": ["search over shapes, conformers and spins, with the learned potential OrbMol-v2, 3 runs (5 to 20 atoms): 17 to 142 s each on 4 vCPUs (AMD EPYC).", "PBE0-D3(BJ) relaxations and vibrations, in the DFT code (20 atoms): 222 s on 8 vCPUs (AMD EPYC).", "single points in four functionals, with PBE0's charges and bond orders, in the DFT code (20 atoms): 119 s on 8 vCPUs (AMD EPYC).", "PBE0-D3(BJ) relaxations and vibrations, in the DFT code, 2 runs (5 to 15 atoms): 48 to 79 s each on 4 vCPUs (AMD EPYC).", "single points in four functionals, with PBE0's charges and bond orders, in the DFT code, 2 runs (5 to 15 atoms): 34 to 65 s each on 4 vCPUs (AMD EPYC).", "CCSD(T) in a triple-zeta basis, and MP2 in a quadruple-zeta one, in the DFT code, 2 runs (15 to 20 atoms): 133 to 392 s each on 16 vCPUs (AMD EPYC).", "CCSD(T) in a triple-zeta basis, and MP2 in a quadruple-zeta one, in the DFT code (5 atoms): 53 s on 4 vCPUs (AMD EPYC).", "PBE0-D3(BJ) single points of the two unrelaxed fragments, in the DFT code (5 atoms): 10 s on 4 vCPUs (AMD EPYC)."]}